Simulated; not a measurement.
{"formula": "Rb3Mn2Se4", "space_group": "C2/c", "property": "magnetic ground state among collinear orders", "method": {"name": "r²SCAN+rVV10", "program": "dft", "known_error": "On metals of V to Ni other than oxides and halides in our tests, it told rightly whether a magnet has a net moment or is an antiferromagnet in 82 of 96, made strong magnets' net moments 14% too large on average, and gave moments to 13 of 22 that have no magnetic order. Its competing phases and elements may have used any of our builds. Put on one zero, their energies agreed within 0.13 meV per atom in nine of ten, but about one magnetic run in fifty ended in another state."}, "notes": ["The moments are spins alone, and a site's is that within a sphere whose radius is about 0.4 of its atom's shortest bond.", "A label such as Se2 counts that element's sites, in the structure's order.", "Plain r²SCAN's moments in the antiferromagnetic metals that we tested were about right where the measured ones are large, but 1 to 2 μB too high where those are about 2 μB or less. Plain r²SCAN also gives moments, small or large, to many metals that have no magnetic order."], "caution": "Some of these results are doubtful; see the notes after them.", "structure": {"cell": {"a": 14.857, "b": 10.995, "c": 6.891, "beta": 92.59}, "sites": [["Rb", "4e", 0, 0.0971, 0.25], ["Rb", "8f", 0.116, 0.3663, 0.5267], ["Mn", "8f", 0.2138, 0.1263, 0.9412], ["Se", "8f", 0.1252, 0.3125, 0.0157], ["Se", "8f", 0.1728, 0.0666, 0.6017]], "relaxed_in": "r²SCAN+rVV10", "starting_structure": "a calculated one from the Alexandria database"}, "values": {"magnetic_order": "antiferromagnetic", "kind_of_order_is_decided_in_this_method": true, "net_moment_μB_per_formula_unit": 0.0, "site_moments_μB": {"Mn": [3.99, -3.99], "Se2": [0.08, -0.08]}, "list_of_orders": [{"order": "the ground state's order (spins opposed in all of the Mn–Mn pairs at 3.17 Å, none at 4.43 Å and all at 6.61 Å)", "energy_meV_per_magnetic_atom": -54}, {"order": "spins opposed in all of the Mn–Mn pairs at 3.17 Å, none at 4.43 Å and none at 6.61 Å", "energy_meV_per_magnetic_atom": -54}, {"order": "parallel spins", "energy_meV_per_magnetic_atom": 0}, {"order": "spins opposed in none of the Mn–Mn pairs at 3.17 Å, none at 4.43 Å and all at 6.61 Å", "energy_meV_per_magnetic_atom": 6.8}]}, "ground_state": {"method": "r²SCAN+rVV10", "program": "dft", "energy_above_hull_meV_per_atom": 41}, "notes_on_the_results": {"notes": ["By their coarse meshes of k-points, the list's energies can be several meV off.", "Spins are opposed in all of the Mn–Mn pairs at 3.02 Å. The spins form alternating (101) layers, 1.2 to 1.9 Å apart.", "No state is clearly lower than this one, of those found from ten collinear starts. The list's distances and energies, per Mn, are from rougher runs with fewer k-points, on the structure relaxed from parallel spins. With the two compared states relaxed and with the full k-points, this state lies 71 meV per Mn below parallel spins. The list leaves out further states, from +20 up."]}}